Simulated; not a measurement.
{"formula": "PbOsF6", "space_group": "P-1", "property": "orbital make-up of the electronic states", "method": {"name": "r²SCAN, with Löwdin's projections of the states", "program": "our DFT code", "known_error": "In our tests on 61 crystals, our DFT code and VASP agreed within 0.05 eV on a centre and 1 point on a share nine times in ten, but another choice of orbitals often changes a share by 10 to 60% of itself, and typically moves a centre by 0.1 eV, or by 0.3 for an early metal's d and 0.7 for a metal's p."}, "notes": ["Our DFT code projects the states on free atoms' orbitals, made orthogonal by Löwdin's method, and our own script averages over energy, so counts and shares are approximate.", "A shell's centre is the mean energy of the middle 80% of its filled states, over all its element's atoms, and its marks are the means around their 10% and 90% points. Its count includes its share of the bonds, so a formally empty shell has one too.", "What a shell has below the lowest energy that is counted, as in the 2s bands of N, O and F, is left out, so its count can be short.", "Energies are from the valence-band top, and states are counted down to −12 eV, or −17 for Pb 6s. A shell may have gaps between its marks, so its centre is a mean and needn't be a level. Weight in a distant band can pull a mark far out, and the centre too.", "The shares of the highest filled and the lowest empty state are means over any states that are degenerate with them. Those within 0.3 eV can differ, since a flatter band nearby can outweigh that state.", "The rest of the states lies in shells that aren't named, such as most elements' outer s, or in no orbital, as between the atoms. Most metals' empty p shells aren't projected on, so their neighbours' counts and shares take in part of that weight.", "These states are calculated without spin–orbit coupling, which would split Os 5d and Pb 6p.", "The remaining notes are on the crystal's structure and ground state.", "The magnetic orders were compared without spin–orbit coupling, which is strong on Os, and can change which is lowest.", "r²SCAN can choose the wrong magnetic order, or give one to a crystal that really has none."], "caution": "The crystal's structure or ground state is in some doubt; see the notes after the results.", "structure": {"cell": {"a": 4.661, "b": 5.591, "c": 5.705, "alpha": 96.56, "beta": 106.9, "gamma": 113.24}, "sites": [["Pb", "1a", 0, 0, 0], ["Os", "1g", 0, 0.5, 0.5], ["F", "2i", 0.1011, 0.2573, 0.6796], ["F", "2i", 0.2348, 0.4641, 0.2739], ["F", "2i", 0.3664, 0.8243, 0.7654]], "relaxed_in": "r²SCAN", "starting_structure": "a calculated one, made by putting other elements into a structure from the Materials Project or the Crystallography Open Database and relaxing it with the learned potential PET-OMat"}, "values": {"filled_shells": {"Pb 6s": {"electrons_per_atom": 1.9, "centre_eV": -6.86, "lower_mark_eV": -9.4, "upper_mark_eV": -3.5}, "Pb 6p": {"electrons_per_atom": 0.6, "centre_eV": -6.17, "lower_mark_eV": -8.1, "upper_mark_eV": -2.2}, "Os 5d": {"electrons_per_atom": 5.4, "centre_eV": -3.89, "lower_mark_eV": -7.9, "upper_mark_eV": -0.2}, "F 2p": {"electrons_per_atom": 5.6, "centre_eV": -5.66, "lower_mark_eV": -7.8, "upper_mark_eV": -4.0}}, "shares_within_0.3_eV_of_the_valence_band_top_percent": {"Os 5d": 74, "F 2p": 22, "Pb 6p": 2, "Pb 6s": 1, "the rest": 2}, "shares_within_0.3_eV_of_the_conduction_band_bottom_percent": {"Os 5d": 77, "F 2p": 20, "Pb 6p": 2, "the rest": 1}, "shares_of_the_highest_filled_state_percent": {"Os 5d": 72, "F 2p": 24, "Pb 6p": 2, "Pb 6s": 1, "the rest": 1}, "shares_of_the_lowest_empty_state_percent": {"Os 5d": 77, "F 2p": 19, "Pb 6p": 3, "the rest": 2}}, "ground_state": {"method": "r²SCAN", "program": "our DFT code", "energy_above_hull_meV_per_atom": 76, "magnetic_order": "antiferromagnetic", "kind_of_order_is_decided_in_this_method": false}, "notes_on_the_results": {"notes": ["The remaining notes are on the crystal's structure and ground state.", "The crystal's relaxation began in space group R-3 with 8 atoms in the primitive cell, and didn't keep that symmetry.", "The magnetic order is undecided, since the lowest states are too close to rank with confidence.", "Without a U, the gap in r²SCAN of a compound with moments on an open d shell can be several times too narrow."]}, "run_times": {"this_property": ["Our DFT code, r²SCAN single point with density of states (16 atoms, 144 k-points, 770-point k-mesh for the density of states, spin-polarised): 99 s on 16 vCPUs (Intel Xeon)."]}}